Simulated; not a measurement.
{"formula": "Y3BiRu4O14", "space_group": "R-3m", "property": "phonon spectrum", "method": {"name": "harmonic phonons by finite displacements in r²SCAN", "program": "The DFT code for the forces and phonopy 4.13 for the interpolation, with our own scripts for the force constants and sums", "known_error": "In our tests of r²SCAN on magnetic insulators, mostly with a U, the highest optical frequency at Γ, without any longitudinal shift, was typically 1% from the measured one and at worst 35% (17 crystals), and the entropy, which lacks the spins' part, up to 22% too low (4)."}, "notes": ["The force constants are from frozen waves at 6 distinct wavevectors, on a superlattice that is at least 14 Å across.", "Its magnetic state has less symmetry than its space group, as has any distortion that comes with it, which can split modes, and where it makes two kinds of one named point, the softer is listed.", "The sums over the modes are given whether or not the crystal survives to each temperature, and leave out anharmonicity, thermal expansion and the spins' part.", "An instability between the calculated wavevectors could be missed, as could a weak one to a uniform strain.", "The Debye temperature is that of a Debye spectrum with the same mean frequency, and can lie far from the usual one, which rests on the sound waves.", "The dispersion's lines are in the reciprocal axes of the conventional cell, and run from Γ up to the wave that doubles the primitive cell. A point with * is interpolated, which is least sure for the lowest branches, and can make a real mode imaginary. The moments make some equivalent directions unlike. Each line is only one of those, and its indices don't say which. Without the LO–TO splitting, its longitudinal modes may be too low at ζ = 0, and any interpolated point is less sure.", "Wavevectors q are in the reciprocal axes of the conventional cell.", "The vibrations are calculated without spin–orbit coupling, which can shift them with such heavy atoms.", "The remaining notes are on the crystal's structure and ground state.", "The magnetic orders were compared without spin–orbit coupling, which is strong on Ru, and can change which is lowest.", "r²SCAN can choose the wrong magnetic order, or give one to a crystal that really has none."], "caution": "Some of these results are doubtful; see the notes after them.", "structure": {"cell": {"a": 7.222, "c": 17.611}, "sites": [["Y", "9d", 0.5, 0, 0.5], ["Bi", "3a", 0, 0, 0], ["Ru", "3b", 0, 0, 0.5], ["Ru", "9e", 0.5, 0, 0], ["O", "6c", 0, 0, 0.129], ["O", "18h", 0.1377, 0.8623, 0.6956], ["O", "18h", 0.1402, 0.8598, 0.4453]], "relaxed_in": "r²SCAN", "starting_structure": "a calculated one from the Materials Project"}, "values": {"has_imaginary_modes": false, "highest_frequency_cm-1": 700, "optical_frequencies_at_gamma_cm-1": [53, 57, 72, 101, 104, 111, 112, 113, 141, 173, 174, 181, 183, 196, 227, 228, 231, 237, 240, 246, 251, 253, 257, 292, 293, 303, 310, 311, 315, 321, 324, 327, 331, 348, 348, 363, 405, 407, 408, 414, 428, 437, 442, 452, 459, 481, 488, 494, 528, 535, 543, 546, 561, 563, 564, 564, 577, 606, 614, 620, 682, 683, 686], "frequencies_at_zone_boundary_cm-1": {"q = (1/2, 0, 1/2)": [51, 67, 80, 90, 93, 94, 114, 128, 131, 133, 139, 163, 169, 172, 177, 187, 192, 196, 213, 216, 220, 228, 245, 247, 262, 264, 269, 284, 290, 296, 299, 309, 319, 328, 340, 345, 348, 361, 369, 400, 412, 413, 418, 419, 424, 445, 447, 455, 456, 476, 504, 519, 533, 551, 552, 567, 568, 573, 578, 586, 594, 609, 620, 675, 685, 691], "q = (0, 1/2, 1)": [59, 72, 84, 102, 103, 105, 105, 120, 131, 143, 143, 168, 171, 184, 190, 192, 193, 195, 198, 200, 209, 211, 225, 241, 268, 269, 275, 280, 288, 291, 301, 310, 317, 329, 332, 351, 363, 368, 388, 388, 406, 408, 422, 425, 429, 433, 434, 457, 458, 469, 505, 524, 536, 555, 559, 563, 567, 573, 575, 588, 600, 614, 633, 645, 687, 700], "q = (0, 0, 3/2)": [62, 65, 74, 80, 81, 110, 112, 120, 122, 136, 149, 169, 171, 178, 181, 185, 186, 190, 191, 220, 223, 226, 239, 242, 263, 268, 272, 290, 298, 299, 313, 317, 318, 329, 332, 350, 361, 365, 370, 404, 406, 414, 416, 420, 437, 439, 439, 453, 464, 467, 506, 510, 520, 549, 555, 564, 566, 576, 580, 587, 603, 605, 609, 682, 686, 689]}, "dispersion_cm-1": {"(ζ, 0, 0)": {"ζ = 0": [0, 0, 0, 53, 57, 72, 101, 103, 111, 112, 113, 141, 173, 174, 181, 183, 196, 227, 228, 231, 237, 240, 246, 251, 253, 257, 292, 293, 303, 310, 311, 315, 321, 324, 327, 331, 348, 348, 363, 405, 407, 408, 414, 428, 437, 442, 452, 459, 481, 488, 494, 528, 535, 543, 546, 561, 563, 564, 564, 577, 606, 614, 620, 682, 683, 686], "ζ = 3/4*": [56, 67, 77, 83, 85, 104, 118, 123, 128, 133, 149, 152, 161, 167, 177, 190, 194, 197, 211, 216, 223, 233, 239, 243, 253, 272, 275, 282, 293, 300, 303, 316, 322, 331, 338, 341, 347, 365, 381, 394, 404, 416, 422, 424, 426, 436, 442, 456, 462, 472, 509, 516, 519, 551, 555, 564, 566, 572, 578, 589, 597, 611, 613, 675, 687, 693], "ζ = 3/2": [61, 69, 85, 101, 103, 104, 105, 119, 131, 142, 145, 167, 171, 182, 188, 191, 195, 198, 198, 201, 207, 213, 226, 247, 265, 266, 269, 280, 284, 288, 297, 302, 308, 329, 333, 345, 361, 376, 386, 395, 402, 403, 417, 422, 428, 431, 436, 459, 460, 465, 498, 511, 524, 545, 558, 564, 569, 573, 580, 586, 603, 607, 625, 644, 690, 698]}, "(ζ, ζ, 0)": {"ζ = 0": [0, 0, 0, 53, 57, 72, 101, 103, 111, 112, 113, 141, 173, 174, 181, 183, 196, 227, 228, 231, 237, 240, 246, 251, 253, 257, 292, 293, 303, 310, 311, 315, 321, 324, 327, 331, 348, 348, 363, 405, 407, 408, 414, 428, 437, 442, 452, 459, 481, 488, 494, 528, 535, 543, 546, 561, 563, 564, 564, 577, 606, 614, 620, 682, 683, 686], "ζ = 1/3*": [56, 72, 86, 93, 99, 100, 112, 119, 137, 142, 154, 161, 162, 169, 174, 174, 204, 205, 210, 217, 226, 227, 230, 248, 248, 267, 270, 270, 282, 286, 308, 316, 318, 327, 339, 343, 355, 372, 377, 393, 398, 414, 415, 423, 428, 438, 439, 452, 459, 473, 502, 524, 527, 552, 558, 564, 571, 574, 576, 581, 592, 614, 631, 657, 686, 696], "ζ = 1/2": [59, 72, 84, 102, 103, 105, 105, 120, 131, 143, 143, 168, 171, 184, 190, 192, 193, 195, 198, 200, 209, 211, 225, 241, 268, 269, 275, 280, 288, 291, 301, 310, 317, 329, 332, 351, 363, 368, 388, 388, 406, 408, 422, 425, 429, 433, 434, 457, 458, 469, 505, 524, 536, 555, 559, 563, 567, 573, 575, 588, 600, 614, 633, 645, 687, 700]}, "(0, 0, ζ)": {"ζ = 0": [0, 0, 0, 53, 57, 72, 101, 103, 111, 112, 113, 141, 173, 174, 181, 183, 196, 227, 228, 231, 237, 240, 246, 251, 253, 257, 292, 293, 303, 310, 311, 315, 321, 324, 327, 331, 348, 348, 363, 405, 407, 408, 414, 428, 437, 442, 452, 459, 481, 488, 494, 528, 535, 543, 546, 561, 563, 564, 564, 577, 606, 614, 620, 682, 683, 686], "ζ = 3/4*": [47, 47, 65, 67, 72, 90, 108, 110, 115, 116, 139, 152, 170, 172, 175, 176, 186, 218, 219, 226, 227, 239, 246, 247, 251, 256, 286, 294, 296, 305, 316, 318, 321, 326, 330, 338, 358, 359, 368, 397, 400, 417, 419, 426, 439, 442, 444, 456, 472, 477, 498, 524, 526, 544, 551, 562, 564, 567, 575, 582, 605, 608, 613, 682, 684, 688], "ζ = 3/2": [62, 65, 74, 80, 81, 110, 112, 120, 122, 136, 149, 169, 171, 178, 181, 185, 186, 190, 191, 220, 223, 226, 239, 242, 263, 268, 272, 290, 298, 299, 313, 317, 318, 329, 332, 350, 361, 365, 370, 404, 406, 414, 416, 420, 437, 439, 439, 453, 464, 467, 506, 510, 520, 549, 555, 564, 566, 576, 580, 587, 603, 605, 609, 682, 686, 689]}}, "density_of_states": {"bin_width_cm-1": 40, "percent_of_modes": [0, 4, 7, 6, 8, 8, 7, 9, 6, 5, 9, 6, 3, 5, 9, 3, 1, 3]}, "mean_frequency_cm-1": 342, "mean_frequency_by_element_cm-1": {"Y": 162, "Bi": 98, "Ru": 243, "O": 426}, "debye_temperature_of_the_mean_frequency_K": 656, "widest_gap_cm-1": 0, "zero_point_energy_meV_per_atom": 63.6, "vibrational_free_energy_meV_per_atom": {"50 K": 63, "100 K": 62, "200 K": 53, "298 K": 36, "600 K": -52, "1000 K": -224}, "vibrational_entropy_J_per_K_mol_atoms": {"50 K": 1.3, "100 K": 4.8, "200 K": 12.8, "298 K": 19.8, "600 K": 35.0, "1000 K": 47.2}, "isochoric_heat_capacity_J_per_K_mol_atoms": {"50 K": 2.8, "100 K": 7.8, "200 K": 15.5, "298 K": 19.5, "600 K": 23.3, "1000 K": 24.3}, "isochoric_specific_heat_at_298_K_J_per_g_K": 0.388, "mean_on_site_force_constant_N_per_m": {"Y": 184, "Bi": 170, "Ru": 436, "O": 192}, "rms_displacement_along_one_axis_at_298_K_Å": {"Y": 0.08, "Bi": 0.082, "Ru": 0.053, "O": 0.074}, "rms_displacement_along_one_axis_at_0_K_Å": {"Y": 0.039, "Bi": 0.032, "Ru": 0.029, "O": 0.054}, "rms_displacement_by_axis_at_298_K_Å": {"Y": {"c": 0.086, "perpendicular to c": 0.076}, "Bi": {"c": 0.057, "perpendicular to c": 0.092}, "Ru": {"c": 0.053, "perpendicular to c": 0.052}, "O": {"c": 0.074, "perpendicular to c": 0.074}}}, "ground_state": {"method": "r²SCAN", "program": "dft", "energy_above_hull_meV_per_atom": 4, "magnetic_order": "antiferromagnetic"}, "notes_on_the_results": {"notes": ["With so small a gap the electrons are smeared by 0.15 eV, as a metal's are, which can put some of them across it.", "The band gap in r²SCAN is too small for Born charges, so the LO–TO splitting is left out near Γ, and the top of each band of modes may be too low. So may the highest frequency, and any gap between the bands may be too wide or not be real.", "The zone's boundary is listed only where a wave doubles the cell. The softest mode there has 84% of its kinetic energy on Bi and 14% on Y, and moves the atoms mostly perpendicular to c. Bi moves furthest.", "The spectrum has no gap wider than 6 cm⁻¹.", "The forces are those of its calculated antiferromagnetic order at 0 K.", "The remaining notes are on the crystal's structure and ground state.", "In its magnetic order, a distortion shifts atoms by up to 0.06 Å, which is averaged out in the structure that is given.", "The ground state's band edges weren't searched for again with spin–orbit coupling, so its gap with that may be too wide.", "Without a U, the gap in r²SCAN of a compound with moments on an open d shell can be several times too narrow."]}, "run_times": {"this_property": ["r²SCAN single point, 304 runs (spin-polarised): from 57 s (44 atoms, 96 k-points) to 6.3 min (88 atoms, 48 k-points) on 16 vCPUs, summing to 14 h.", "phonopy, phonon spectrum and thermal properties from given force constants (22 atoms): 3 s on 4 vCPUs (AMD EPYC).", "phonopy, phonon density of states from given force constants (22 atoms): 2 s on 4 vCPUs (AMD EPYC).", "phonopy, phonon dispersion from given force constants (22 atoms): 2 s on 4 vCPUs (AMD EPYC).", "Together these used 230 vCPU-hours."]}}